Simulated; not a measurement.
{"formula": "UOI3", "space_group": "C2/m", "property": "band gap", "method": {"name": "HSE06, without phonons or spin–orbit coupling", "program": "dft", "known_error": "We have no test on such magnets, and in our tests on four magnetic dioxides of actinides HSE06 missed the measured gap by 0.3 eV on average."}, "notes": ["Whether the gap is direct is judged in the zone of the magnetic cell, which is twice as large as the crystal's primitive cell and folds its bands.", "Spin–orbit coupling, which is left out, splits a partly filled f shell, and may change this gap markedly.", "The remaining notes are on the crystal's structure and ground state.", "A partly filled 5f shell has several states in r²SCAN, and a calculation can end in one that is up to 0.1 eV per atom above the lowest, with another gap and another ranking of the magnetic orders.", "The ground state's moments on uranium are the spins alone, without the orbital moments that spin–orbit coupling brings. The real moments on uranium, and their order, may be quite different, or they may vanish.", "r²SCAN puts the filled 5f levels of uranium too high and the empty ones too low, so the real gap may be much wider than r²SCAN's, as it was by 1.5 to 2 eV in our tests of three dioxides.", "r²SCAN+rVV10 can choose the wrong magnetic order, or give one to a crystal that really has none."], "caution": "The crystal's structure or ground state is in some doubt; see the notes after the results.", "values": {"band_gap_eV": 1.38, "gap_type": "indirect", "least_direct_gap_eV": 1.41, "band_gap_with_spin_orbit_eV": null}, "structure": {"cell": {"a": 18.675, "b": 4.052, "c": 10.299, "beta": 118.8}, "sites": [["U", "4i", 0.1978, 0, 0.3276], ["O", "4i", 0.2752, 0, 0.5816], ["I", "4i", 0.0424, 0, 0.3249], ["I", "4i", 0.3383, 0, 0.2824], ["I", "4i", 0.3808, 0, 0.9378]], "relaxed_in": "r²SCAN+rVV10", "starting_structure": "a guess, made by putting other elements into another crystal's structure, and relaxing or resizing it with learned potentials"}, "ground_state": {"method": "r²SCAN+rVV10", "program": "dft", "energy_above_hull_meV_per_atom": 0, "band_gap_eV": 0.59, "band_gap_with_spin_orbit_eV": 0.44, "magnetic_order": "antiferromagnetic"}, "notes_on_the_results": {"notes": ["HSE06 with spin–orbit coupling isn't set up here for magnets. The change that the coupling makes in r²SCAN+rVV10 would leave a gap of 1.23 eV, but what it does to this partly filled shell there needn't hold in HSE06.", "The remaining notes are on the crystal's structure and ground state.", "Relaxing the crystal in its magnetic order failed or led to another order, so its structure is not its own minimum.", "A distortion to a lower symmetry strains the crystal by up to 0.4% and shifts atoms by up to 0.10 Å, which is averaged out in the structure that is given.", "The ground state's band edges weren't searched for again with spin–orbit coupling, so its gap with that may be too wide."]}, "run_times": {"this_property": ["HSE06 single point with band energies, 2 runs (20 atoms, 12 k-points, bands at 5 k-points, spin-polarised): 40 to 50 min each on 32 vCPUs (Intel Xeon).", "PBEsol+U single point, with its SCF unconverged, 2 runs (20 atoms, 8 k-points, spin-polarised): 6.0 to 7.5 min each on 4 vCPUs (Intel Xeon).", "PBEsol+U single point (20 atoms, 8 k-points, spin-polarised): 11 min on 16 vCPUs (Intel Xeon).", "PBEsol+U single point (20 atoms, 8 k-points, spin-polarised): 2.0 min on 4 vCPUs (Intel Xeon).", "PBEsol+U search for the lowest filling of the orbitals (20 atoms, 8 k-points, spin-polarised, light settings): 14 min on 16 vCPUs (Intel Xeon).", "Together these used 56 vCPU-hours."]}}